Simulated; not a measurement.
{"formula": "InGaSiF6", "space_group": "P3m1", "property": "spontaneous polarisation and its reversal", "method": {"name": "r²SCAN, by the Berry phase along a path from a relaxed non-polar structure, at 0 K", "program": "The DFT code, with our own scripts for that structure, the path, the branch and the barrier", "known_error": "No measurement tests this route's polarisation, but those of 22 ferroelectric phases were typically 28% from the measured ones in our tests."}, "notes": ["The polarisation by this route is the change from the reference, a non-polar structure halfway to the reversed crystal, on the one branch that the Berry phase follows over 7 points of a path from there to the crystal, which are interpolated and not relaxed. It is the charge that this route carries, and one that moves other atoms, or turns whole molecules, can give another size or the opposite sign.", "The reference was relaxed with its symmetry held, and is given with its own axes, origin and order of sites.", "The shifts of the crystal's sites run from the reference to the crystal, and are measured from the mean of the F atoms.", "The reference is the top of the path. Another route could be easier.", "The ideal field comes from the path's steepest slope of the energy against the polarisation, with the whole crystal turning over at once. Real crystals switch at far lower fields, by moving the walls between domains, if they don't break down first.", "References were sought only in the crystal's primitive cell. An antipolar order that needs a larger cell wasn't tried, and could lie far lower, even below the crystal.", "The remaining notes are on the crystal's structure and ground state.", "The gap of a halide in r²SCAN is typically 25 to 35% too narrow, by our tests."], "caution": "Some of these results are doubtful; see the notes after them.", "structure": {"cell": {"a": 5.654, "c": 5.002}, "sites": [["In", "1a", 0, 0, 0], ["Ga", "1b", "1/3", "2/3", 0.4534], ["Si", "1c", "2/3", "1/3", 0.5932], ["F", "3d", 0.5236, 0.4764, 0.7876], ["F", "3d", 0.8091, 0.1909, 0.401]], "relaxed_in": "r²SCAN", "starting_structure": "a calculated one from the Alexandria database"}, "values": {"spontaneous_polarisation_μC_per_cm2": null, "switching_barrier_upper_bound_meV_per_atom": 578, "polar_well_depth_upper_bound_meV_per_atom": 41.1, "ideal_switching_field_upper_bound_MV_per_cm": 138, "polarisation_by_this_route_μC_per_cm2": 81.5, "its_components_along_the_axes_μC_per_cm2": {"c": 81.5}, "quanta_between_branches_μC_per_cm2": {"c": 57.9}, "shifts_along_the_polarisation_Å": {"In": 0.78, "Ga": 0.55, "Si": 1.25, "F1": -0.28, "F2": 0.28}, "reference_band_gap_eV": 2.93, "reference_energy_above_the_crystal_meV_per_atom": 578, "reference_structure": {"space_group": "P-6m2", "cell": {"a": 6.153, "c": 3.811}, "sites": [["In", "1a", 0, 0, 0], ["Ga", "1d", "1/3", "2/3", 0.5], ["Si", "1f", "2/3", "1/3", 0.5], ["F", "3j", 0.5223, 0.4777, 0], ["F", "3k", 0.8144, 0.1856, 0.5]]}}, "ground_state": {"method": "r²SCAN", "program": "dft", "energy_above_hull_meV_per_atom": 71, "magnetic_order": "none"}, "notes_on_the_results": {"notes": ["The polarisation is given as this route's and not as the crystal's, since the route breaks covalent bonds of F and Si, and so doesn't show that a field could reverse the crystal.", "The path has a gap at every point that was calculated.", "The search went on to far references, which take a large shear, or a shift of over 1.2 Å for some atom or 0.56 Å as a root mean square. Their paths' values are printed only for comparison, since a real crystal may well not switch by so long a route.", "A far one, in space group P312, lies 41.1 meV per atom above the crystal, which is lower than any near one, and so sets the depth of the polar well. Its unrelaxed path's barrier is 41.1 meV per atom, and it carries 5.3 μC/cm²."]}, "run_times": {"this_property": ["r²SCAN relaxation, 4 runs (9 atoms): from 10 s (96 k-points, 4 steps) to 18 s (80 k-points, 9 steps) on 4 vCPUs (AMD EPYC), summing to 60 s.", "r²SCAN relaxation, 4 runs (9 atoms): from 7 s (324 k-points, 2 steps) to 16 s (336 k-points, 5 steps) on 16 vCPUs (AMD EPYC), summing to 50 s.", "r²SCAN single point with band energies, 5 runs (9 atoms): from 10 s (80 k-points, bands at 34 k-points) to 15 s (80 k-points, bands at 75 k-points) on 4 vCPUs (AMD EPYC), summing to 61 s.", "r²SCAN single point with Berry-phase polarisation, 17 runs (9 atoms): from 7 s to 9 s (both of those: 5×5×5 k-mesh) on 4 vCPUs (AMD EPYC), summing to 2.3 min.", "The learned potential PET-OMat, screening of polarisation-switching paths (9 atoms, 2 paths): 12 s on 4 vCPUs (Intel Xeon).", "Together these used 31 vCPU-minutes."]}}